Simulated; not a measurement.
{"formula": "BaRh2Sn", "space_group": "P6_3/mmc", "property": "Bader charges", "method": {"name": "r²SCAN, with Bader's analysis of the density", "program": "our DFT code", "known_error": "In our tests on over 100 crystals, our DFT code's and VASP's mean charges of an element differed by 0.01 e in the median, and by about 0.3 e at most, in perchlorates, where our DFT code's match a calculation with all the electrons."}, "notes": ["A Bader charge is not an oxidation state: in a salt it's usually smaller, and in an alloy it also counts how the atoms share the space.", "Our own script averages the atoms' charges, and gives any maximum of the density on a bond between two like atoms of a non-metal or metalloid to those atoms.", "Electrons between the atoms, as in an electride, count as an atom's unless the density has a maximum there.", "The values leave out spin–orbit coupling."], "structure": {"cell": {"a": 4.572, "c": 11.192}, "sites": [["Ba", "2c", "1/3", "2/3", 0.25], ["Rh", "4f", "1/3", "2/3", 0.5327], ["Sn", "2a", 0, 0, 0]], "relaxed_in": "r²SCAN", "starting_structure": "a calculated one from the Alexandria database"}, "values": {"mean_charges_e": {"Ba": 1.27, "Rh": -0.72, "Sn": 0.17}, "mean_basin_volumes_Å3": {"Ba": 29.0, "Rh": 23.4, "Sn": 25.4}}, "ground_state": {"method": "r²SCAN", "program": "our DFT code", "energy_above_hull_meV_per_atom": 23, "magnetic_order": "none"}, "run_times": {"this_property": ["Our DFT code, r²SCAN single point with Bader charges (8 atoms, 605 k-points): 21 s on 4 vCPUs (AMD EPYC)."]}}